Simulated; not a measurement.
{"formula": "NbOIBr", "space_group": "C2", "property": "refractive index and optical absorption", "method": {"name": "r²SCAN+rVV10 by independent particles, moved to HSE06's gap, without excitons, local fields, phonons or spin–orbit coupling", "program": "dft", "known_error": "In our tests on 54 crystals with direct gaps over 1.2 eV, it missed the refractive index measured below the gap by 3% on average, while Abbe numbers were about a quarter too high, and absorption near the edge was often only half the measured."}, "notes": ["Local fields would lower the index and the absorption most for light polarised perpendicular to its layers. In our tests on four layered semiconductors, that index less the one within the layers was 0.2 to 0.6 too high, so a large birefringence may be half the real one, and a small one many times too small or of the wrong sign. If p, d or f levels of I form a band edge, spin–orbit coupling mixes them, which can brighten a weak or forbidden transition, though not one that parity forbids, and can shrink the spread between polarisations.", "The onsets share the error of HSE06's gap. We have no test on such crystals, and in our tests on other compounds of early transition metals HSE06 was usually wider than the measured gap, mostly an edge of absorption, by 0.4 to 1.0 eV.", "Coordinates of k are in the reciprocal axes of the conventional cell."], "caution": "Some of these results are doubtful; see the notes after them.", "values": {"refractive_index_at_long_wavelengths": 2.53, "electronic_permittivity": 6.38, "refractive_index_at_589_nm": 3.01, "refractive_index_at_589_nm_by_polarisation": {"perpendicular to the bc plane": 2.61, "along b": 2.75, "along c": 3.59}, "birefringence_at_long_wavelengths": 0.435, "birefringence_at_589_nm": 0.975, "abbe_number": null, "onset_of_direct_absorption_at_1_per_μm_eV": 2.07, "onset_above_band_gap_eV": 0.44, "onset_of_direct_absorption_at_10_per_μm_eV": 2.98, "direct_absorption_at_589_nm_per_μm": 2.3, "efficiency_of_an_ideal_solar_cell_0.5_μm_thick_by_direct_absorption_percent": 16.5}, "structure": {"cell": {"a": 14.437, "b": 3.884, "c": 7.332, "beta": 104.71}, "sites": [["Nb", "4c", 0.0002, 0, 0.2054], ["O", "4c", 0.0003, 0.4706, 0.2113], ["I", "4c", 0.1366, 0.9619, 0.5687], ["Br", "4c", 0.1506, 0.9659, 0.0747]], "relaxed_in": "r²SCAN+rVV10", "starting_structure": "a calculated one, made by putting other elements into a structure from the Materials Project or the Crystallography Open Database and relaxing it with the learned potential PET-OMat"}, "ground_state": {"method": "r²SCAN+rVV10", "program": "dft", "energy_above_hull_meV_per_atom": 0, "magnetic_order": "none"}, "notes_on_the_results": {"notes": ["Every transition is moved up by 0.70 eV, which makes the least direct gap 1.87 eV, as in HSE06. The band gap in HSE06 is 1.63 eV, and without phonons nothing is absorbed between the two.", "The transition across r²SCAN+rVV10's least direct gap, at the zone-boundary point k = (1, 0, 0), is forbidden or nearly so: its Kane energy 2|p|²/m is under 0.01 eV. The first transition at that point whose mean Kane energy is 1 eV or more lies 1.37 eV higher.", "Some polarisation reaches 1 per μm at 2.05 eV, and at 2.13 eV all of them do, a spread of 0.09 eV. The first polarisation lies at 15° from c and the last nearly perpendicular to the bc plane, 82° apart.", "Up to 9 eV, the mean ε₂, smoothed by 0.1 eV, has peaks of 1.8 at 2.4 eV, 13 at 3.4 eV and 7.8 at 5.8 eV.", "Light of 589 nm lies above the direct gap, so the index there is the real part of a complex one, which we haven't tested and which can change fast with the wavelength. The mean index rises by 0.0500 from 656 to 486 nm, for an Abbe number of 40.3, which doesn't count, since the crystal absorbs at or near those wavelengths.", "Sunlight (AM1.5G) offers 24.6 mA/cm² above the band gap of 1.63 eV, of which a film 500 nm thick on a mirror, with no reflection at its front, absorbs 13.6 by direct transitions. With only the radiative loss of a perfect absorber with that gap, a film's efficiency would be 16.5%.", "Spin–orbit coupling, which is left out, narrows the least direct gap by 0.09 eV, and may move the onsets by as much.", "The remaining notes are on the crystal's structure and ground state.", "At its size, the gap in r²SCAN+rVV10 is typically 20 to 40% too narrow, by our tests, and can be under half the real one."]}, "run_times": {"this_property": ["HSE06 single point with band energies (8 atoms, 80 k-points, bands at 6 k-points): 58 s on 16 vCPUs (Intel Xeon).", "r²SCAN+rVV10 single point with independent-particle optics (8 atoms, 96 k-points, 48-point k-mesh for the optics, 90 bands, k·p interpolation between the k-points): 2.0 min on 4 vCPUs (Intel Xeon).", "r²SCAN+rVV10 single point with independent-particle optics (8 atoms, 96 k-points, 1 k-point for the optics, 23 empty bands): 67 s on 4 vCPUs (Intel Xeon).", "Together these used 28 vCPU-minutes."]}}